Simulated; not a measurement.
{"formula": "Ba2MgBiSb", "space_group": "Cmc2_1", "property": "point defect", "of": {"defect": "Al on Mg's site"}, "method": {"name": "r²SCAN+rVV10 supercell at one k-point, searched from several starting structures in PBEsol, corrected for its size, and set against HSE06's band edges", "program": "VASP 6.6.1, with our DFT code for the band edges and the permittivity, and pydefect 0.10.1 for the correction"}, "notes": ["Charges from +1 to −1 were calculated, in a supercell of 50 atoms whose images lie 12.8 Å apart. There, at one mean-value k-point, away from Γ, VASP relaxed twelve defect structures with PBEsol, and then, with r²SCAN+rVV10, the best at each charge that the defect held. A relaxation stops, often at its first step in the second functional, once it is predicted to gain under 4 meV more in the first or 8 meV in the second, and that gain is counted. One that runs out of steps may have up to 50 meV left. The size correction (after Kumagai and Oba) uses a static permittivity of 15.3 to 15.9 by axis.", "Only the nearest neighbours are listed, so longer bonds may be left out.", "The remaining notes are on the crystal's structure and ground state.", "The ground state's two gaps alone don't show whether spin–orbit coupling has inverted the bands.", "Without spin–orbit coupling, the gap in r²SCAN+rVV10 of a compound of Pb, Bi or Po can be far wider than the real one, as it is in PbTe and Bi₂Te₃.", "With spin–orbit coupling a gap in r²SCAN+rVV10 is usually too narrow, unless the bands are inverted, so it needn't be nearer the real one than the gap without."], "caution": "Some of these results are doubtful; see the notes after them.", "values": {"host_band_gap_eV": 1.19, "stable_charges": [1, 0], "transition_levels": [{"charges": "+1/0", "above_valence_band_eV": 1.18, "below_conduction_band_eV": 0.02, "kind": "shallow donor"}], "formation_energy_with_fermi_level_at_valence_band_top_eV": {"+1": -0.27, "0": 0.91, "-1": 2.27}, "formation_energy_with_fermi_level_in_mid_gap_eV": 0.33, "growth_for_these_energies": {"favours_the_defect": "most", "chemical_potentials_from_elements_at_0_K_eV": {"Al": 0.0, "Mg": -0.52}, "in_equilibrium_with": ["the phases into which the crystal would decompose, in its place", "elemental Al", "solid Ba₂MgSb₂ (structure by analogy)", "solid Ba₃AlSb₃ from the Materials Project"]}}, "structure": {"cell": {"a": 4.957, "b": 18.597, "c": 8.423}, "sites": [["Ba", "4a", 0, 0.033, 0], ["Ba", "4a", 0, 0.2022, 0.3171], ["Mg", "4a", 0, 0.4085, 0.145], ["Bi", "4a", 0, 0.1693, 0.7258], ["Sb", "4a", 0, 0.44, 0.7946]], "relaxed_in": "r²SCAN+rVV10", "starting_structure": "a calculated one from the Open Quantum Materials Database"}, "ground_state": {"method": "r²SCAN+rVV10", "program": "our DFT code", "energy_above_hull_meV_per_atom": 5, "magnetic_order": "none"}, "notes_on_the_results": {"notes": ["Aligned by the mean electrostatic potential, HSE06's valence-band top lies 0.17 eV below r²SCAN+rVV10's, and its conduction-band bottom 0.10 eV above r²SCAN+rVV10's, whose gap is 0.92 eV with the supercell's settings. These values leave out spin–orbit coupling, which narrows the ground state's gap by 0.30 eV. Unless it is said below, a deep level stays put while those edges move, so its depth changes by that edge's shift.", "The level (+1/0) is shallow: no deeper state of its electron was found by a search that began in PBEsol, and a hydrogen-like model with a calculated band mass of 0.35 free-electron masses binds it by roughly 0.019 eV. No negative state was found to be stable in the gap (though the crossing (+1/−1) lies only 0.07 eV inside the conduction band).", "At a charge of +1, it has 2 Bi at 2.85 Å and 2 Sb at 2.85 to 2.90 Å, where Mg had 2 Bi at 2.95 Å and 2 Sb at 3.01 to 3.09 Å.", "At a charge of −1 it or the atoms near it can rearrange, but the best such structure that was found misses being stable by 0.17 eV where it comes nearest: it has 1 Sb at 2.78 Å, 2 Bi at 2.89 to 2.92 Å and 2 Ba at 3.36 Å, where Mg had 2 Bi at 2.95 Å and 2 Sb at 3.01 to 3.09 Å (of which 1 Sb is now 4.64 Å away), and lies 1.3 Å off the site.", "These energies put the crystal 5 meV per atom above its competing phases of other formulas, which is within the functional's error, so it is taken as level with them, which narrows the chemical potentials' range or fixes them.", "With the Fermi level less than 0.27 eV above the valence-band top its energy is below zero, so it would form until it had pushed the Fermi level back.", "Another form of this crystal is 1 meV per atom lower, so this one may be unstable to a distortion that this supercell can't hold."], "on_the_method": {"known_error": "Twenty donors' levels were 0.15 eV from measured ones on average, but the seven deeper than 0.1 eV were 0.4 off and the worst 1.4; formation energies were 0.5 eV off for Schottky and Frenkel pairs, nearly all in halides, and a like calculation of neutral oxygen vacancies was 0.8 eV off."}}, "run_times": {"this_property": ["Our DFT code, r²SCAN single point, 2 runs (10 atoms): 15 s (24 k-points) and 37 s (144 k-points) on 4 vCPUs (AMD EPYC).", "Our DFT code, r²SCAN single point with band energies, 2 runs (10 atoms, 24 k-points): 18 s (bands at 9 k-points) and 37 s (bands at 47 k-points) on 4 vCPUs (AMD EPYC).", "Our DFT code, HSE06 single point with band energies (10 atoms, 48 k-points, bands at 2 k-points): 1.8 min on 32 vCPUs (AMD EPYC).", "Our DFT code, r²SCAN single point with band energies (10 atoms, 48 k-points, bands at 4 k-points): 18 s on 4 vCPUs (AMD EPYC).", "Our DFT code, r²SCAN DFPT Γ-point phonons, permittivity and Born charges with their ground state (10 atoms, 60 k-points, 225-point k-mesh for the density and further k-points of its own for the field's response): 2.5 min on 16 vCPUs (AMD EPYC).", "pydefect, finite-size charge corrections, 11 runs: 1 to 2 s each on 4 vCPUs (AMD EPYC), summing to 18 s.", "Its runs, timed or not, include those on the perfect crystal, and any on an element, but not those behind its hull of competing phases."]}}